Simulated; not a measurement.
{"formula": "GaSI", "space_group": "Pca2_1", "property": "orbital make-up of the electronic states", "method": {"name": "r²SCAN+rVV10, with Löwdin's projections of the states", "program": "our DFT code", "known_error": "In our tests on 61 crystals, our DFT code and VASP agreed within 0.05 eV on a centre and 1 point on a share nine times in ten, but another choice of orbitals often changes a share by 10 to 60% of itself, and typically moves a centre by 0.1 eV, or by 0.3 for an early metal's d and 0.7 for a metal's p."}, "notes": ["Our DFT code projects the states on free atoms' orbitals, made orthogonal by Löwdin's method, and our own script averages over energy, so counts and shares are approximate.", "A shell's centre is the mean energy of the middle 80% of its filled states, over all its element's atoms, and its marks are the means around their 10% and 90% points. Its count includes its share of the bonds, so a formally empty shell has one too.", "Energies are from the valence-band top, and states are counted down to −17 eV. A shell may have gaps between its marks, so its centre is a mean and needn't be a level. Weight in a distant band can pull a mark far out, and the centre too.", "The shares of the highest filled and the lowest empty state are means over any states that are degenerate with them. Those within 0.3 eV can differ, since a flatter band nearby can outweigh that state.", "The rest of the states lies in shells that aren't named, such as most elements' outer s, or in no orbital, as between the atoms.", "These states are calculated without spin–orbit coupling, which would split I 5p.", "The remaining notes are on the crystal's structure and ground state.", "The gap in r²SCAN+rVV10 is typically 20 to 30% too narrow, by our tests.", "With spin–orbit coupling a gap in r²SCAN+rVV10 is usually too narrow, so it needn't be nearer the real one than the gap without."], "caution": "The crystal's structure or ground state is in some doubt; see the notes after the results.", "structure": {"cell": {"a": 6.447, "b": 9.297, "c": 6.065}, "sites": [["Ga", "4a", 0.0875, 0.1106, 0], ["S", "4a", 0.0706, 0.0974, 0.3824], ["I", "4a", 0.0307, 0.6482, 0.3782]], "relaxed_in": "r²SCAN+rVV10", "starting_structure": "a calculated one, made by putting other elements into a structure from the Materials Project or the Crystallography Open Database and relaxing it with the learned potential PET-OMat"}, "values": {"filled_shells": {"Ga 4s": {"electrons_per_atom": 1.0, "centre_eV": -7.66, "lower_mark_eV": -13.7, "upper_mark_eV": -4.2}, "Ga 4p": {"electrons_per_atom": 1.7, "centre_eV": null, "lower_mark_eV": null, "upper_mark_eV": -1.9}, "S 3p": {"electrons_per_atom": 4.5, "centre_eV": null, "lower_mark_eV": null, "upper_mark_eV": -1.3}, "I 5p": {"electrons_per_atom": 5.2, "centre_eV": -1.28, "lower_mark_eV": -3.3, "upper_mark_eV": -0.3}}, "shares_within_0.3_eV_of_the_valence_band_top_percent": {"I 5p": 90, "S 3p": 7, "Ga 4p": 1, "the rest": 1}, "shares_within_0.3_eV_of_the_conduction_band_bottom_percent": {"Ga 4s": 37, "S 3p": 17, "I 5p": 17, "Ga 4p": 13, "the rest": 16}, "shares_of_the_highest_filled_state_percent": {"I 5p": 87, "S 3p": 11, "Ga 4p": 1, "the rest": 1}, "shares_of_the_lowest_empty_state_percent": {"Ga 4s": 47, "I 5p": 19, "S 3p": 17, "Ga 4p": 2, "the rest": 15}}, "ground_state": {"method": "r²SCAN+rVV10", "program": "our DFT code", "energy_above_hull_meV_per_atom": 0, "magnetic_order": "none"}, "notes_on_the_results": {"notes": ["Part of Ga 4p lies far down, among the s bands, which pull its lower mark down to −13.3 eV, and can pull its centre too, which comes out at −6.05 eV, so neither is given as a value.", "Part of S 3p lies far down, among the s bands, which pull its lower mark down to −6.5 eV, and can pull its centre too, which comes out at −3.27 eV, so neither is given as a value.", "The remaining notes are on the crystal's structure and ground state.", "Learned potentials relaxed some other structures of this formula and put them higher, and DFT didn't calculate them, so one may still be lower."]}, "run_times": {"this_property": ["Our DFT code, r²SCAN+rVV10 single point with density of states (12 atoms, 48 k-points, 486-point k-mesh for the density of states): 47 s on 16 vCPUs (AMD EPYC)."]}}